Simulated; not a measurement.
{"formula": "Ba2CdZnO2Te2", "space_group": "P3m1", "property": "refractive index and optical absorption", "method": {"name": "r²SCAN+rVV10 by independent particles, moved to HSE06's gap, without excitons, local fields, phonons or spin–orbit coupling", "program": "dft", "known_error": "In our tests on 54 crystals with direct gaps over 1.2 eV, it missed the refractive index measured below the gap by 3% on average, while Abbe numbers were about a quarter too high, and absorption near the edge was often only half the measured."}, "notes": ["If p, d or f levels of Te form a band edge, spin–orbit coupling mixes them, which can shrink the spread between polarisations.", "The onsets share the error of HSE06's gap. In our tests on 150 semiconductors to which it gave 1 to 4 eV, HSE06 missed the measured gap by 0.3 eV on average, and was up to about 1 eV too narrow in ionic ones.", "The remaining notes are on the crystal's structure and ground state.", "The gap of an oxide of Zn, Cd, In or tetravalent Sn in r²SCAN+rVV10 is often half the real one.", "With spin–orbit coupling a gap in r²SCAN+rVV10 is usually too narrow, so it needn't be nearer the real one than the gap without."], "caution": "Some of these results are doubtful; see the notes after them.", "structure": {"cell": {"a": 4.364, "c": 12.924}, "sites": [["Ba", "1a", 0, 0, 0], ["Ba", "1b", "1/3", "2/3", 0.4855], ["Cd", "1c", "2/3", "1/3", 0.6978], ["Zn", "1c", "2/3", "1/3", 0.1976], ["O", "1c", "2/3", "1/3", 0.0516], ["O", "1c", "2/3", "1/3", 0.5338], ["Te", "1a", 0, 0, 0.2763], ["Te", "1b", "1/3", "2/3", 0.792]], "relaxed_in": "r²SCAN+rVV10", "starting_structure": "a calculated one from the Open Quantum Materials Database"}, "values": {"refractive_index_at_long_wavelengths": 2.34, "electronic_permittivity": 5.47, "refractive_index_at_589_nm": 2.5, "refractive_index_at_589_nm_by_polarisation": {"across c": 2.58, "along c": 2.32}, "birefringence_at_long_wavelengths": 0.179, "birefringence_at_589_nm": 0.261, "abbe_number": null, "onset_of_direct_absorption_at_1_per_μm_eV": 2.75, "onset_above_band_gap_eV": 0.07, "onset_of_direct_absorption_at_10_per_μm_eV": 3.33, "direct_absorption_at_589_nm_per_μm": 0, "efficiency_of_an_ideal_solar_cell_0.5_μm_thick_by_direct_absorption_percent": 7.6}, "ground_state": {"method": "r²SCAN+rVV10", "program": "dft", "energy_above_hull_meV_per_atom": 21, "magnetic_order": "none"}, "notes_on_the_results": {"notes": ["Every transition is moved up by 0.47 eV, which makes the least direct gap 2.68 eV, as in HSE06. That is also its band gap.", "The transition across r²SCAN+rVV10's least direct gap, at Γ, is allowed: its Kane energy 2|p|²/m is 4.01 eV, as a mean over polarisations (6.0 across c and 0.00 along c). That is summed over the 2 transitions within about 0.03 eV of the lowest.", "Some polarisation reaches 1 per μm at 2.72 eV, and at 3.39 eV all of them do, a spread of 0.67 eV. By axis, it is first reached at 2.72 eV across c and 3.39 eV along c.", "Up to 10 eV, the mean ε₂, smoothed by 0.1 eV, has peaks of 8.5 at 4.4 eV, 8.2 at 5.7 eV and 9.8 at 6.4 eV.", "The mean index rises by 0.1547 from 656 to 486 nm, for an Abbe number of 9.7, which doesn't count, since the crystal absorbs at or near those wavelengths.", "Sunlight (AM1.5G) offers 4.2 mA/cm² above the band gap of 2.68 eV, of which a film 500 nm thick on a mirror, with no reflection at its front, absorbs 3.5. With only the radiative loss of a perfect absorber with that gap, a film's efficiency would be 7.6%.", "Spin–orbit coupling, which is left out, narrows the least direct gap by 0.29 eV, and may move the onsets by as much."]}, "run_times": {"this_property": ["HSE06 single point (8 atoms, 54 k-points): 14 s on 16 vCPUs (Intel Xeon).", "r²SCAN+rVV10 single point with independent-particle optics (8 atoms, 144 k-points, 97 bands, k·p interpolation between the k-points): 63 s on 4 vCPUs (Intel Xeon).", "r²SCAN+rVV10 single point with independent-particle optics (8 atoms, 144 k-points, 1 k-point for the optics, 25 empty bands): 51 s on 4 vCPUs (Intel Xeon).", "Together these used 11 vCPU-minutes."]}}